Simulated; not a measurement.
{"formula": "Rh2NiSb", "space_group": "I4/mmm", "property": "Mössbauer parameters", "of": {"nucleus": "121Sb"}, "method": {"name": "r²SCAN", "program": "dft", "known_error": "In our tests its isomer shifts missed 16 measured ones by 0.5 mm/s on average, and its quadrupole couplings missed 83 measured ones of various elements, three of them Sb's, by 10% in the median."}, "notes": ["The parameters are for atoms at rest. Velocities are for the γ ray of 37.13 keV. The coupling is eQVzz, for the ground level's tabulated quadrupole moment Q of −543 mb (Stone, IAEA, INDC(NDS)-0833, 2021).", "The hyperfine field rests on the calculated magnetic order, leaves out its orbital and dipolar parts, and isn't given as a value. At Sb in Pd₂MnSb it was 15% too large (Phys. Rev. C 13, OSTI 7362589).", "The isomer shift is against InSb, from the density at the nucleus by a straight line that is fitted to the measured shifts of 16 sites. In our tests that line put InSb itself at +0.47 mm/s, and not at zero. How well it ranks similar crystals hasn't been tested.", "Spin–orbit coupling is left out, which can move the gradients at and beside Sb. In our tests it moved some heavy elements' by next to nothing, and Bi's in Bi₂Se₃ by over half.", "The gradients are those of the magnetic state, whose order, uneven filling of the orbitals or slight distortion can give a site a gradient or an asymmetry that the structure's symmetry forbids.", "The remaining notes are on the crystal's structure and ground state.", "r²SCAN can give a metal moments that are too large, or that the real one lacks, and can choose the wrong order."], "caution": "The crystal's structure or ground state is in some doubt; see the notes after the results.", "values": {"sites": {"Sb": {"isomer_shift_mm_per_s": 3.3, "quadrupole_coupling_mm_per_s": 2.57, "Vzz_1e21_V_per_m2": -5.86, "asymmetry": 0.38, "Vzz_axis": "along c", "contact_hyperfine_field_T": null}}}, "structure": {"cell": {"a": 4.034, "c": 7.087}, "sites": [["Rh", "4d", 0, 0.5, 0.25], ["Ni", "2a", 0, 0, 0], ["Sb", "2b", 0, 0, 0.5]], "relaxed_in": "r²SCAN", "starting_structure": "a calculated one from the Alexandria database"}, "ground_state": {"method": "r²SCAN", "program": "dft", "energy_above_hull_meV_per_atom": 23, "magnetic_order": "antiferromagnetic"}, "notes_on_the_results": {"notes": ["At Sb the calculation gives a contact hyperfine field of size 1.7 T.", "By Löwdin's projections, Sb's valence shell holds 1.48 s and 3.35 p electrons, of which the p orbital along the axis of Vzz holds 1.14 electrons, and the two across it 1.11 each on average. These counts move charge from anions to cations, so they compare only between sites with like neighbours, and to about 0.03 electron. In our tests an imbalance of under 0.2 electron followed the gradient poorly. In a few test crystals an s electron was worth about −19 mm/s of shift, and a p electron +1.", "The remaining notes are on the crystal's structure and ground state.", "In its magnetic order, a distortion strains the crystal by up to 0.2% and shifts atoms by up to 0.01 Å, which is averaged out in the structure that is given."]}, "run_times": {"this_property": ["r²SCAN single point with electric field gradients, 2 runs (16 atoms, spin-polarised): 37 s (360 k-points) and 95 s (840 k-points) on 16 vCPUs (AMD EPYC).", "r²SCAN single point (16 atoms, 1,152 k-points, spin-polarised): 2.4 min on 16 vCPUs (AMD EPYC).", "Together these used 74 vCPU-minutes."]}}